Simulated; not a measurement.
{"formula": "TiZn4", "space_group": "Imma", "property": "plasma frequency and Fermi velocity", "method": {"name": "r²SCAN", "program": "The DFT code and BoltzTraP2 26.3.1", "known_error": "In our tests on 28 metals, its plasma frequencies missed the measured ones by 13% in the median and were mostly too high, most of all in the magnets Fe and FeSn, at 1.7 and 2.6 times the measured."}, "notes": ["BoltzTraP2 interpolated the bands from 1734 irreducible k-points. The sums over the Fermi surface are at 300 K, without spin–orbit coupling. The plasma frequency is Drude's, unscreened. All electrons are taken to have one mean free path λ, which isn't calculated. Correlations that make electrons heavier are left out."], "structure": {"cell": {"a": 4.122, "b": 5.55, "c": 12.741}, "sites": [["Ti", "4e", 0, 0.25, 0.3932], ["Zn", "4a", 0, 0, 0], ["Zn", "4e", 0, 0.25, 0.61], ["Zn", "8h", 0, 0.0062, 0.1986]], "relaxed_in": "r²SCAN", "starting_structure": "a calculated one from the Alexandria database"}, "values": {"plasma_frequency_eV": 3.72, "rms_fermi_velocity_1e5_m_per_s": 3.77, "resistivity_times_mean_free_path_1e-16_ohm_m2": 15.7, "lowest_plasma_frequency_eV": 3.48, "highest_plasma_frequency_eV": 4.13, "resistivity_times_mean_free_path_along_best_axis_1e-16_ohm_m2": 14.4, "resistivity_times_mean_free_path_along_worst_axis_1e-16_ohm_m2": 18.4}, "ground_state": {"method": "r²SCAN", "program": "dft", "energy_above_hull_meV_per_atom": 21, "magnetic_order": "none"}, "notes_on_the_results": {"notes": ["The plasma frequency is 4.13 eV along b, 3.52 along c and 3.48 along a, with a root mean square of 3.72. On their own k-mesh, these sums have 0.54 states per eV and atom at the Fermi level.", "The resistivity times λ is 14.4 × 10⁻¹⁶ Ω m² along b, 14.8 along c and 18.4 along a, with a harmonic mean of 15.7."]}, "run_times": {"this_property": ["r²SCAN single point with band energies (10 atoms, 320 k-points, bands at 93 k-points): 20 s on 4 vCPUs (AMD EPYC).", "r²SCAN single point with band energies, 6 runs (10 atoms, 320 k-points): from 10 s (bands at 249 k-points) to 29 s (bands at 1,734 k-points) on 16 vCPUs (AMD EPYC), summing to 1.8 min.", "BoltzTraP2, band interpolation and Boltzmann transport, 4 runs (10 atoms, 7 bands): from 5 s (93 irreducible k-points) to 24 s (1,734 irreducible k-points) on 4 vCPUs (AMD EPYC), summing to 43 s.", "Together these used 32 vCPU-minutes."]}}